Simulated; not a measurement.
{"material": "amorphous SiO₂/largely crystalline HfO₂ with an oxide layer of Ba", "family": "dipole layers between amorphous silica and largely crystalline hafnia", "design": {"dopant": "Ba", "codopant": null, "share": 50}, "added_cations_1e14_per_cm2": {"Ba": 7.26}, "method": "Learned potentials made this structure. NEP89 quenched the two films, and PET-MAD relaxed them, and then, with every mass set to 25 u, melted the middle of the stack at 5000 K, held it at 3200 K for 4.5 ps, cooled it to 1400 K in 9 ps and then to 100 K, and relaxed it. r²SCAN at 500 eV (PAW, Γ point, dipole correction) then relaxed it for up to 12 steps, towards 0.12 eV/Å. Atoms tagged 0 stayed where the potentials put them, and those tagged 2 moved as one body. The undoped stacks' and crystalline oxides' values were calculated beforehand in the DFT code, with the same PAW files. A threshold shift is the vacuum step of a blank, which is the same stack with a layer of HfO₂, less this stack's.", "check_against_measurements": "This method missed its check: for six elements, differences between mean shifts were 0.32 V off, where 0.25 was allowed and predicting no change gives 0.44. That supports a large change's direction, and not its size. The other quantities are unchecked. No measured shift was compared for Ba.", "limits": "There is no silicon channel, gate metal or fixed charge, and the layer was put at the interface by hand. The potentials have no explicit long-range electrostatics. PET-MAD's energies favour large dipoles more than r²SCAN's do, so it probably exaggerates differences between layers. The slab's free faces can set its gap. The melt's height is fixed by an assumed volume for each oxide, which the added thickness mostly repeats.", "note": "This is one small glass. Its step scatters from glass to glass by 0.6 to 1.2 V, depending on the layer, so only the mean of many is a prediction. A state's shares are as the DFT code divides it among the atoms, and another division would give other shares.", "zero_of_the_shifts": "The blank only adds HfO₂ to HfO₂, which should shift nothing, yet its vacuum step lies 0.26 ± 0.05 V from that of the stack with no layer, for an unknown cause. So the zero of these shifts is unsure by about that much, and those from the blank were mostly more negative than the measured ones.", "threshold_shift_of_all_cells_V": {"mean": -1.329, "standard_error": 0.079, "cells": 126, "mean_from_the_stack_with_no_layer": -1.066}, "r2SCAN": {"vacuum_step_hafnia_less_silica_eV": -0.074, "slab_gap_eV": 3.948, "highest_filled_state_shares": {"O": 0.94, "Si": 0.01, "Hf": 0.03, "Ba": 0.03}, "lowest_empty_state_shares": {"O": 0.57, "Si": 0.16, "Hf": 0.01, "Ba": 0.26}, "threshold_shift_V": -1.615, "largest_force_left_eV_per_angstrom": 0.047, "dopants": {"Ba": {"effective_coordination_number": 5.64, "oxygen_bond_angstrom": 2.705, "share_of_its_oxygens_on_Si": 0.58, "share_of_its_oxygens_on_Hf": 0.52}}, "Si_O_Si_bridges": 43, "oxygens_on_one_Si": 10, "O_O_bonds": 0}, "structure_from_the_learned_potentials": {"cell_angstrom": [10.5, 10.5, 30.0], "elements": "O O O O O O O O O Si O O Si Si O Si Si Si O O O O O O O Si O O O O O Si O O O O O O O O O O Si Si Si O Si O O O Si O O O Si Si O O Si Si Si O Si O Si Si O O Si O Si Si O Hf O O O O O O O Hf Hf O O O Hf Hf O Hf O O O Hf Hf O Hf O O O Hf O O O O O O Hf O O O O Hf O O Hf O Hf Hf O O O O Hf O Hf O O O O O Hf O Hf Hf O Hf Hf O Hf O Hf O O Ba O Ba Ba O O O O Ba Ba O Ba Ba O O Ba", "tags": "1001000100101011101011011101100011011110001100100000001011101111101100002221211212211121211222111111121212112122211111221221121112222212212221221111111111111111", "positions_angstrom": [[2.8, 1.633, 10.59], [7.977, 2.748, 7.045], [0.426, 9.484, 7.628], [2.968, 9.671, 9.573], [2.584, 2.646, 5.918], [4.185, 0.449, 6.379], [9.515, 9.741, 5.441], [1.71, 5.727, 10.089], [2.039, 4.202, 7.944], [7.746, 1.691, 8.241], [0.697, 8.097, 10.563], [6.371, 1.012, 7.784], [2.139, 0.554, 9.556], [0.568, 9.525, 6.001], [5.584, 4.227, 13.566], [5.204, 4.68, 9.724], [1.333, 6.789, 11.241], [9.56, 9.828, 8.416], [9.503, 1.585, 11.845], [1.297, 8.131, 5.504], [8.537, 6.236, 10.305], [5.134, 0.465, 10.36], [8.597, 4.931, 5.804], [8.283, 6.391, 12.927], [7.72, 2.248, 9.795], [4.408, 1.859, 10.836], [0.085, 3.268, 6.416], [9.453, 2.226, 16.3], [5.531, 5.335, 11.154], [8.351, 9.051, 7.66], [9.152, 0.88, 8.245], [5.559, 10.349, 7.037], [4.576, 2.08, 12.419], [0.189, 5.937, 12.045], [2.138, 6.81, 7.68], [0.735, 0.203, 10.246], [9.174, 9.393, 9.948], [7.11, 2.35, 12.376], [3.236, 4.714, 12.364], [9.245, 4.48, 8.388], [2.243, 1.184, 8.07], [7.773, 6.522, 7.755], [1.692, 5.592, 15.951], [4.034, 8.023, 12.422], [9.147, 3.828, 6.88], [1.614, 5.299, 5.621], [5.831, 2.618, 13.369], [8.038, 7.598, 5.418], [1.598, 0.23, 5.668], [6.657, 4.666, 9.015], [1.607, 3.85, 6.426], [4.051, 5.562, 8.938], [10.165, 6.702, 6.784], [6.602, 9.758, 5.897], [8.343, 2.503, 11.31], [1.216, 6.734, 6.345], [9.959, 9.393, 12.512], [4.047, 9.251, 13.399], [4.556, 9.552, 9.757], [2.69, 1.112, 6.501], [4.707, 5.207, 12.582], [2.544, 7.437, 12.095], [9.074, 5.63, 11.792], [4.796, 8.401, 10.909], [10.438, 9.469, 11.006], [8.066, 5.465, 8.936], [4.794, 3.112, 9.895], [8.923, 4.044, 11.526], [8.619, 6.443, 6.382], [5.19, 9.317, 8.269], [2.451, 5.576, 8.692], [8.099, 9.102, 6.048], [5.49, 3.946, 22.764], [4.021, 7.446, 24.152], [2.725, 2.199, 24.527], [0.664, 7.559, 19.029], [5.167, 9.196, 24.577], [8.639, 10.441, 19.155], [5.982, 4.102, 18.976], [8.02, 3.947, 22.574], [10.436, 9.166, 21.087], [6.607, 5.696, 23.055], [1.356, 2.199, 23.052], [6.069, 2.202, 21.034], [1.224, 4.244, 15.112], [1.0, 1.4, 14.465], [1.358, 9.198, 23.049], [4.53, 7.654, 20.613], [10.419, 2.196, 24.578], [5.015, 0.39, 20.574], [8.915, 2.329, 20.342], [2.726, 9.2, 24.524], [2.724, 5.702, 24.526], [4.021, 0.446, 24.154], [9.999, 3.911, 20.684], [5.721, 7.56, 18.957], [4.843, 3.789, 20.504], [2.31, 1.975, 17.28], [8.728, 5.363, 20.181], [5.708, 5.726, 20.968], [7.102, 9.208, 18.717], [2.771, 7.448, 22.567], [6.284, 9.21, 20.942], [5.166, 5.695, 24.577], [5.792, 0.332, 18.74], [7.975, 5.699, 24.531], [2.992, 4.176, 19.662], [9.936, 0.55, 20.508], [0.24, 3.948, 22.765], [3.222, 6.81, 19.478], [0.242, 7.448, 22.764], [10.419, 9.198, 24.577], [9.272, 7.447, 24.157], [2.802, 9.199, 16.981], [3.77, 1.884, 20.045], [7.011, 5.922, 19.145], [2.835, 5.221, 17.095], [0.836, 2.502, 16.022], [4.02, 3.945, 24.155], [8.021, 0.447, 22.573], [0.526, 3.831, 18.93], [7.977, 2.199, 24.532], [8.022, 7.446, 22.573], [1.752, 5.665, 18.819], [0.76, 5.716, 20.917], [6.608, 2.198, 23.057], [10.458, 9.262, 16.47], [0.916, 2.21, 21.002], [3.674, 9.419, 20.479], [2.77, 0.448, 22.568], [5.493, 0.448, 22.765], [9.273, 0.446, 24.156], [0.242, 0.447, 22.761], [1.356, 5.699, 23.051], [1.141, 9.253, 17.968], [5.167, 2.196, 24.582], [6.609, 9.197, 23.054], [2.037, 2.366, 19.233], [5.495, 7.446, 22.764], [9.271, 3.947, 24.159], [7.976, 9.2, 24.53], [9.885, 7.321, 20.546], [2.768, 3.948, 22.57], [10.418, 5.698, 24.579], [4.658, 7.002, 16.505], [7.174, 5.842, 17.239], [7.364, 8.304, 11.687], [8.879, 7.128, 16.02], [0.495, 5.96, 17.007], [0.902, 0.482, 19.079], [2.226, 6.78, 15.045], [6.046, 1.807, 14.712], [8.804, 0.797, 14.316], [4.555, 0.499, 16.441], [4.912, 6.792, 13.074], [7.672, 2.309, 18.127], [1.601, 9.167, 14.412], [8.347, 7.656, 19.29], [6.919, 9.072, 16.786], [1.306, 3.169, 12.496]]}, "structure_after_r2SCAN": {"cell_angstrom": [10.5, 10.5, 30.0], "elements": "O O O O O O O O O Si O O Si Si O Si Si Si O O O O O O O Si O O O O O Si O O O O O O O O O O Si Si Si O Si O O O Si O O O Si Si O O Si Si Si O Si O Si Si O O Si O Si Si O Hf O O O O O O O Hf Hf O O O Hf Hf O Hf O O O Hf Hf O Hf O O O Hf O O O O O O Hf O O O O Hf O O Hf O Hf Hf O O O O Hf O Hf O O O O O Hf O Hf Hf O Hf Hf O Hf O Hf O O Ba O Ba Ba O O O O Ba Ba O Ba Ba O O Ba", "tags": "1001000100101011101011011101100011011110001100100000001011101111101100002221211212211121211222111111121212112122211111221221121112222212212221221111111111111111", "positions_angstrom": [[2.804, 1.602, 10.577], [7.977, 2.748, 7.045], [0.426, 9.484, 7.628], [2.974, 9.66, 9.564], [2.584, 2.646, 5.918], [4.185, 0.449, 6.379], [9.515, 9.741, 5.441], [1.63, 5.717, 10.036], [2.039, 4.202, 7.944], [7.746, 1.691, 8.241], [0.631, 8.094, 10.478], [6.371, 1.012, 7.784], [2.131, 0.53, 9.551], [0.568, 9.525, 6.001], [5.381, 4.307, 13.612], [5.205, 4.682, 9.731], [1.303, 6.808, 11.178], [9.56, 9.828, 8.416], [9.263, 1.434, 11.844], [1.297, 8.131, 5.504], [8.534, 6.219, 10.302], [5.134, 0.485, 10.349], [8.597, 4.931, 5.804], [8.244, 6.25, 12.905], [7.689, 2.276, 9.759], [4.403, 1.872, 10.843], [0.085, 3.268, 6.416], [9.328, 2.296, 15.943], [5.548, 5.341, 11.157], [8.351, 9.051, 7.66], [9.152, 0.88, 8.245], [5.559, 10.349, 7.037], [4.554, 2.089, 12.43], [0.175, 5.988, 12.021], [2.138, 6.81, 7.68], [0.72, 0.195, 10.254], [9.118, 9.402, 9.924], [6.99, 2.712, 12.234], [3.168, 4.764, 12.156], [9.245, 4.48, 8.388], [2.243, 1.184, 8.07], [7.773, 6.522, 7.755], [1.563, 5.604, 15.398], [4.008, 8.069, 12.346], [9.147, 3.828, 6.88], [1.614, 5.299, 5.621], [5.802, 2.75, 13.334], [8.038, 7.598, 5.418], [1.598, 0.23, 5.668], [6.657, 4.666, 9.015], [1.607, 3.85, 6.426], [4.051, 5.562, 8.938], [10.165, 6.702, 6.784], [6.602, 9.758, 5.897], [8.282, 2.518, 11.284], [1.216, 6.734, 6.345], [9.853, 9.283, 12.453], [4.013, 9.302, 13.32], [4.566, 9.573, 9.75], [2.69, 1.112, 6.501], [4.609, 5.248, 12.516], [2.553, 7.523, 11.897], [9.097, 5.575, 11.761], [4.835, 8.417, 10.875], [10.371, 9.449, 10.969], [8.066, 5.465, 8.936], [4.772, 3.122, 9.893], [9.08, 3.989, 11.417], [8.619, 6.443, 6.382], [5.19, 9.317, 8.269], [2.451, 5.576, 8.692], [8.099, 9.102, 6.048], [5.098, 4.056, 22.201], [3.628, 7.557, 23.589], [2.333, 2.31, 23.964], [0.327, 7.574, 18.445], [4.775, 9.307, 24.014], [8.332, 10.56, 18.594], [5.647, 4.237, 18.461], [7.628, 4.058, 22.011], [10.216, 9.277, 20.443], [6.215, 5.807, 22.492], [0.964, 2.31, 22.489], [5.786, 2.302, 20.453], [1.058, 4.266, 14.575], [0.965, 1.398, 14.174], [0.965, 9.309, 22.486], [4.226, 7.794, 20.034], [10.026, 2.307, 24.015], [4.73, 0.499, 19.993], [8.603, 2.459, 19.738], [2.334, 9.312, 23.961], [2.332, 5.813, 23.963], [3.628, 0.557, 23.591], [9.703, 4.014, 20.099], [5.45, 7.692, 18.383], [4.53, 3.894, 19.991], [2.193, 2.057, 16.841], [8.435, 5.491, 19.653], [5.397, 5.858, 20.419], [6.836, 9.328, 18.117], [2.378, 7.559, 22.004], [5.948, 9.315, 20.377], [4.773, 5.806, 24.014], [5.479, 0.413, 18.137], [7.583, 5.81, 23.968], [2.711, 4.286, 19.142], [9.614, 0.687, 19.948], [-0.152, 4.059, 22.202], [2.955, 6.929, 18.862], [-0.151, 7.559, 22.201], [10.027, 9.308, 24.014], [8.879, 7.558, 23.594], [2.501, 9.247, 16.585], [3.448, 2.003, 19.643], [6.714, 6.038, 18.656], [2.644, 5.185, 16.569], [0.7, 2.594, 15.63], [3.627, 4.056, 23.592], [7.628, 0.558, 22.01], [0.268, 3.931, 18.356], [7.585, 2.31, 23.969], [7.63, 7.557, 22.01], [1.501, 5.744, 18.257], [0.464, 5.817, 20.357], [6.216, 2.309, 22.494], [10.201, 9.369, 16.067], [0.572, 2.326, 20.453], [3.359, 9.544, 19.871], [2.378, 0.559, 22.005], [5.1, 0.559, 22.202], [8.881, 0.557, 23.593], [-0.15, 0.558, 22.198], [0.964, 5.81, 22.488], [0.866, 9.346, 17.589], [4.775, 2.307, 24.019], [6.216, 9.308, 22.491], [1.77, 2.47, 18.748], [5.102, 7.557, 22.201], [8.878, 4.058, 23.596], [7.584, 9.311, 23.967], [9.594, 7.413, 19.995], [2.376, 4.059, 22.008], [10.026, 5.809, 24.016], [4.457, 6.987, 16.033], [6.926, 5.851, 16.763], [7.358, 8.24, 11.725], [8.69, 7.099, 15.64], [0.352, 6.026, 16.406], [0.586, 0.646, 18.532], [2.166, 6.777, 14.521], [6.129, 1.912, 14.636], [8.631, 0.533, 14.417], [4.228, 0.519, 15.845], [4.843, 6.828, 13.02], [7.283, 2.486, 17.518], [1.451, 9.2, 14.148], [8.052, 7.776, 18.742], [6.813, 9.2, 16.172], [1.184, 3.136, 12.195]]}, "run_times": ["melt and quench of 2 cells with the learned potential PET-MAD, 64 runs (160 atoms): 2,282 to 7,462 s each on 4 vCPUs (AMD EPYC, Intel Xeon).", "r²SCAN relaxation, 126 runs (160 atoms): 100 to 864 s each on 16 vCPUs (AMD EPYC, Intel Xeon).", "HSE06 single point, 4 runs (160 atoms): 441 to 710 s each on 16 vCPUs (AMD EPYC, Intel Xeon)."]}